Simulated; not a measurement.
{"formula": "ZrAgB", "space_group": "Cmcm", "property": "electric field gradients and quadrupole couplings", "method": {"name": "r²SCAN", "program": "dft", "known_error": "In our tests on 74 crystals, 83 quadrupole couplings of various elements lay typically 10% from the measured ones, and within 25% four times in five, though small ones can be far off."}, "notes": ["The gradients are for atoms at rest. Vzz is the tensor's principal value of largest size. A coupling is the size of eQVzz/h, for the isotope's tabulated quadrupole moment Q (Stone, IAEA, INDC(NDS)-0833, 2021)."], "caution": "Some of these results are doubtful; see the notes after them.", "structure": {"cell": {"a": 3.581, "b": 15.096, "c": 3.207}, "sites": [["Zr", "4c", 0, 0.0881, 0.25], ["Ag", "4c", 0, 0.2969, 0.25], ["B", "4c", 0, 0.4727, 0.25]], "relaxed_in": "r²SCAN", "starting_structure": "a calculated one from the Alexandria database"}, "values": {"sites": {"Zr": {"Vzz_1e21_V_per_m2": 3.06, "asymmetry": 0.62, "isotope": "91Zr", "quadrupole_coupling_size_MHz": 13.0, "highest_NQR_line_MHz": 3.67}, "Ag": {"Vzz_1e21_V_per_m2": -0.65, "asymmetry": 0.95}, "B": {"Vzz_1e21_V_per_m2": 0.43, "asymmetry": 0.24, "Vzz_axis": "along b", "isotope": "11B", "quadrupole_coupling_size_MHz": 0.423, "highest_NQR_line_MHz": 0.214}}}, "ground_state": {"method": "r²SCAN", "program": "dft", "energy_above_hull_meV_per_atom": 26, "magnetic_order": "none"}, "notes_on_the_results": {"notes": ["By Löwdin's projections, B's p orbital along the axis of Vzz holds 0.94 electrons, and the two across it 0.89 each on average. These counts move charge from anions to cations, so they compare only between sites with like neighbours, and to about 0.03 electron. In our tests an imbalance of under 0.2 electron followed the gradient poorly.", "At Zr and Ag, a coarser mesh of k-points may change the gradient by up to a quarter, or by 0.04 × 10²¹ V/m² where it is small.", "Where the asymmetry is near 1, Vzz's sign and axis say little."]}, "run_times": {"this_property": ["r²SCAN single point with electric field gradients (6 atoms, 4,608 k-points): 15 s on 16 vCPUs (AMD EPYC).", "r²SCAN single point with electric field gradients (6 atoms, 2,016 k-points): 25 s on 4 vCPUs (AMD EPYC).", "r²SCAN single point (6 atoms, 1,024 k-points): 20 s on 4 vCPUs (AMD EPYC).", "Together these used 7.0 vCPU-minutes."]}}